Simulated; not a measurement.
{"formula": "MgGeN2", "space_group": "Cm", "property": "refractive index and optical absorption", "method": {"name": "r²SCAN by independent particles, moved to HSE06's gap, without excitons, local fields, phonons or spin–orbit coupling", "program": "dft", "known_error": "In our tests on 54 crystals with direct gaps over 1.2 eV, it missed the refractive index measured below the gap by 3% on average, while Abbe numbers were about a quarter too high, and absorption near the edge was often only half the measured."}, "notes": ["The onsets share the error of HSE06's gap. In our tests on 150 semiconductors to which it gave 1 to 4 eV, HSE06 missed the measured gap by 0.3 eV on average, and was up to about 1 eV too narrow in ionic ones.", "The remaining notes are on the crystal's structure and ground state.", "The gap in r²SCAN is typically 20 to 30% too narrow, by our tests."], "structure": {"cell": {"a": 10.547, "b": 3.149, "c": 5.738, "beta": 98.56}, "sites": [["Mg", "2a", 0, 0, 0], ["Mg", "2a", 0.2491, 0, 0.7536], ["Ge", "2a", 0.4955, 0, 0.5144], ["Ge", "2a", 0.7463, 0, 0.2661], ["N", "2a", 0.2004, 0, 0.0944], ["N", "2a", 0.4428, 0, 0.7956], ["N", "2a", 0.6728, 0, 0.5405], ["N", "2a", 0.9296, 0, 0.3325]], "relaxed_in": "r²SCAN", "starting_structure": "a calculated one from the Alexandria database"}, "values": {"refractive_index_at_long_wavelengths": 2.14, "electronic_permittivity": 4.57, "refractive_index_at_589_nm": 2.2, "refractive_index_at_589_nm_by_polarisation": {"at 26° from c": 2.18, "at 17° from a": 2.21, "along b": 2.22}, "birefringence_at_long_wavelengths": 0.028, "birefringence_at_589_nm": 0.038, "abbe_number": 22, "onset_of_direct_absorption_at_1_per_μm_eV": 3.4, "onset_above_band_gap_eV": 0.64, "onset_of_direct_absorption_at_10_per_μm_eV": 4.42, "direct_absorption_at_589_nm_per_μm": 0, "efficiency_of_an_ideal_solar_cell_0.5_μm_thick_by_direct_absorption_percent": 3.7}, "ground_state": {"method": "r²SCAN", "program": "dft", "energy_above_hull_meV_per_atom": 99, "magnetic_order": "none"}, "notes_on_the_results": {"notes": ["Every transition is moved up by 0.84 eV, which makes the least direct gap 2.79 eV, as in HSE06. The band gap in HSE06 is 2.76 eV, and without phonons nothing is absorbed between the two.", "The transition across r²SCAN's least direct gap, at Γ, is weak: its Kane energy 2|p|²/m is 0.77 eV, as a mean over polarisations. The first transition at that point whose mean Kane energy is 1 eV or more lies 0.73 eV higher.", "Direct absorption that is under 1 per μm, but can still matter in a thick piece, begins at the least direct gap of 2.79 eV.", "Some polarisation reaches 1 per μm at 2.84 eV, and at 3.86 eV all of them do, a spread of 1.01 eV. The first polarisation lies along b and the last at 18° from c, 90° apart.", "Up to 10 eV, the mean ε₂, smoothed by 0.1 eV, has peaks of 5.9 at 7.2 eV and 7.3 at 8.3 eV.", "Sunlight (AM1.5G) offers 3.4 mA/cm² above the band gap of 2.76 eV, of which a film 500 nm thick on a mirror, with no reflection at its front, absorbs 1.7. With only the radiative loss of a perfect absorber with that gap, a film's efficiency would be 3.7%.", "The remaining notes are on the crystal's structure and ground state.", "The crystal lies 99 meV per atom above another structure of this formula, one from the Materials Project in space group Pna2_1."]}, "run_times": {"this_property": ["HSE06 single point with band energies (8 atoms, 96 k-points, bands at 3 k-points): 17 s on 16 vCPUs (AMD EPYC).", "r²SCAN single point with independent-particle optics (8 atoms, 200 k-points, 100-point k-mesh for the optics, 57 bands, k·p interpolation between the k-points): 36 s on 4 vCPUs (AMD EPYC).", "r²SCAN single point with independent-particle optics (8 atoms, 200 k-points, 1 k-point for the optics, 12 empty bands): 15 s on 4 vCPUs (AMD EPYC).", "Together these used 7.9 vCPU-minutes."]}}